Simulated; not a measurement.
{"reaction": "InH2(NiPr2) → InH2(NHiPr) + propene", "what": "Loss of an alkene from NiPr2 in (diisopropylamido)dihydridoindium, in the gas", "ligands": {"NiPr2": "diisopropylamido", "NHiPr": "isopropylamido"}, "about": "Each species is calculated as one uncharged molecule in vacuum, in its lowest form found, whatever its form in a real solid, liquid or vapour. Molecules are chosen to fill series, and some have never been made.", "series": ["Loss of an alkene from NiPr2 in MH2(NiPr2), in the gas", "Loss of an alkene from X in InH2X, in the gas", "Loss of an alkene from NiPr2 in In(NiPr2)Z2, in the gas"], "method": {"program": "The DFT code, in Gaussian basis sets, with all electrons and scalar relativity (X2C).", "structures": "Shapes, conformers and spins were searched with the learned potential OrbMol-v2. The lowest few of each spin were then relaxed in PBE0-D3(BJ), which also gave the harmonic vibrations. That used x2c-TZVPPall on C and H, and the energies' basis on other atoms.", "energies": "Single points on those structures, each with a search for lower electronic states, in x2c-TZVPPall (quadruple zeta from K on) with added diffuse functions, and with no counterpoise correction. Open shells are unrestricted, and so is a singlet where that lowers it. Each species has the spin that is lowest in ωB97M-V, which is the main method. ωB97M(2) is a double hybrid.", "CCSD(T)": "On restricted Hartree–Fock orbitals, in x2c-TZVPPall, plus MP2's change on going to x2c-QZVPPall with added diffuse functions. Hf to Hg instead have cc-pwCVTZ-PP and cc-pwCVQZ-PP, with core potentials. The valence is correlated, with any shells just under it, and the rest is frozen. It isn't extrapolated to a complete basis.", "thermal_terms": "An ideal gas at 1 bar, of rigid rotors with PBE0-D3(BJ)'s unscaled harmonic vibrations. The entropy of modes under about 100 cm⁻¹ is damped by Grimme's formula. Only one conformer counts, so entropies and free energies of floppy molecules are rough. All the methods share these terms, and the spin–orbit shift.", "charges_and_bond_orders": "Intrinsic charges and spin populations come from the DFT code's own form of intrinsic atomic orbitals, and bond orders are Wiberg–Mayer indices in similar orbitals.", "spin_orbit_coupling": "Its shift is that of self-consistent two-component PBE0, in a triple-zeta basis with spin–orbit core potentials on heavy atoms. A light degenerate radical has its first-order lowering instead, and a free F, Cl or Br atom has its hydride's shift plus that lowering (an atom's from the DFT code's built-in PBE atom)."}, "check_against_measurements": "This kind of step is unchecked, as the check had no such case. On 16 measured enthalpies of reductive elimination (of H2, CH4, SiH4 or a halogen, mostly from groups 13 and 14), ωB97M-V is off by a mean of 11 kJ/mol (3.7%), and passes the marks that were set beforehand.", "check_of_the_search": "Of 139 random reactions that were searched again, with 2.5 times the effort and other random starts, 0 of 263 species and 2 of 32 saddles came out over 4 kJ/mol lower. The largest fall in a barrier was 41 kJ/mol (13%). The reaction enthalpies moved by a mean of 0.1 kJ/mol (0.04%). That leaves out 1 whose repeat hadn't ended.", "products_less_reactants": {"enthalpy_at_298_K_kJ_per_mol": {"ωB97M-V": 64.3, "PBE0-D3(BJ)": 72.6, "r²SCAN-D4": 64.8, "ωB97M(2)": 67.7, "CCSD(T)": 65.1}, "agreement": "The 5 values agree on its sign. They span 8 kJ/mol, or 13% of ωB97M-V's.", "its_parts_kJ_per_mol": {"ωB97M-V electronic energy": 74.0, "spin–orbit shift": 0.0, "PBE0-D3(BJ) zero-point energy": -12.6, "heating to 298 K": 2.8}, "PBE0-D3(BJ)_entropy_at_298_K_J_per_mol_K": 191, "ωB97M-V_Gibbs_energy_at_1_bar_kJ_per_mol": {"298 K": 7, "500 K": -32, "700 K": -72}, "D3(BJ)_dispersion's_part_of_PBE0's_value_kJ_per_mol": 19.8}, "barrier": {"path": "One step, in the reactant's spin, in which a hydrogen moves from the alkyl group's second carbon to the ligand's donor atom, whose bond to that group breaks. No other mechanism was searched, and one may be faster.", "search": "It's the lowest found in 32 tries with the learned potential OrbMol-v2, refined in PBE0-D3(BJ). Only the potential's own saddle, which lies close by, was followed downhill to both sides.", "check_against_measurements": "This kind of step is unchecked, as the check had no such case. A check on 9 measured activation energies (of β-hydride elimination from alkyls of B, Al and Ga, and of the decay of SiH4, Si2H6 and GeH4) missed its marks, as only 5 gave a saddle in PBE0. With ωB97M-V added for such saddles, 9 of the same cases give one, and ωB97M-V is off by a mean of 10 kJ/mol (6.3%), and most on Si2H6, whose saddle lies under its products. Its changes between like molecules are 83% off, and too few are clear for a verdict.", "from_the_separate_reactants_to_the_saddle_without_tunnelling": {"enthalpy_at_298_K_kJ_per_mol": {"ωB97M-V": 263.1, "PBE0-D3(BJ)": 253.4, "r²SCAN-D4": 246.7, "ωB97M(2)": 267.1, "CCSD(T)": 264.8}, "agreement": "The 5 values agree on its sign. They span 20 kJ/mol, or 8% of ωB97M-V's.", "its_parts_kJ_per_mol": {"ωB97M-V electronic energy": 281.5, "spin–orbit shift": 0.0, "PBE0-D3(BJ) zero-point energy": -18.6, "heating to 298 K": 0.2}, "PBE0-D3(BJ)_entropy_at_298_K_J_per_mol_K": 6, "ωB97M-V_Gibbs_energy_at_1_bar_kJ_per_mol": {"298 K": 261, "500 K": 260, "700 K": 260}, "D3(BJ)_dispersion's_part_of_PBE0's_value_kJ_per_mol": -1.9}, "saddle_in_PBE0-D3(BJ)": {"imaginary_wavenumber_cm⁻¹": 1292, "breaking": [{"bond": "C–H", "length_Å": 1.644, "order": 0.33}, {"bond": "N–C", "length_Å": 1.546, "order": 0.88}], "forming": [{"bond": "N–H", "length_Å": 1.177, "order": 0.54}], "moving_hydrogen's_intrinsic_charge_e": 0.27, "centre's_intrinsic_charge_e": 0.7, "atoms_Å": "In 0.000 0.000 0.000; H 0.729 -1.059 1.140; H 0.332 1.652 -0.303; C -1.568 -1.329 -3.586; C -0.867 -1.822 -2.358; C 0.631 -1.610 -2.402; N -1.457 -0.836 -1.324; C -2.732 -1.284 -0.743; C -2.580 -2.416 0.255; C -3.439 -0.091 -0.128; H -1.768 -0.296 -2.324; H -2.424 -1.926 -3.899; H -0.910 -1.125 -4.431; H -1.094 -2.840 -2.029; H 1.129 -1.832 -1.445; H 1.092 -2.263 -3.142; H 0.852 -0.582 -2.714; H -3.338 -1.635 -1.589; H -2.050 -3.268 -0.171; H -2.029 -2.091 1.143; H -3.563 -2.762 0.582; H -4.426 -0.374 0.242; H -3.559 0.711 -0.858; H -2.876 0.305 0.727"}}, "rates": {"method": "Transition-state theory for this one path, with no tunnelling or recrossing. It's capped where the step or its reverse would outrun the collisions of hard spheres 5 Å across. It's the forward rate alone, in the high-pressure limit, so a small molecule at a reactor's pressure can be far slower, and a surface far faster. The rates aren't checked against measurements, and an error of 10 kJ/mol changes one 8-fold at 300 °C. The methods share their entropies, whose error can be tenfold too, and isn't in the spread.", "200 °C": {"log10_of_the_rate_per_s": {"ωB97M-V": -15.8, "PBE0-D3(BJ)": -14.7, "r²SCAN-D4": -13.9, "ωB97M(2)": -16.2, "CCSD(T)": -15.9}, "spread_across_methods_in_powers_of_ten": 2.3, "in_ωB97M-V": {"set_by": "the saddle", "ΔH_kJ_per_mol": 263, "log10_of_the_prefactor_of_exp(−ΔH/RT)_per_s": 13.3}}, "300 °C": {"log10_of_the_rate_per_s": {"ωB97M-V": -10.6, "PBE0-D3(BJ)": -9.7, "r²SCAN-D4": -9.1, "ωB97M(2)": -11.0, "CCSD(T)": -10.8}, "spread_across_methods_in_powers_of_ten": 1.9, "in_ωB97M-V": {"set_by": "the saddle", "ΔH_kJ_per_mol": 263, "log10_of_the_prefactor_of_exp(−ΔH/RT)_per_s": 13.4}}, "400 °C": {"log10_of_the_rate_per_s": {"ωB97M-V": -7.0, "PBE0-D3(BJ)": -6.2, "r²SCAN-D4": -5.7, "ωB97M(2)": -7.3, "CCSD(T)": -7.1}, "spread_across_methods_in_powers_of_ten": 1.6, "in_ωB97M-V": {"set_by": "the saddle", "ΔH_kJ_per_mol": 263, "log10_of_the_prefactor_of_exp(−ΔH/RT)_per_s": 13.4}}}, "species": [{"species": "InH2(NiPr2)", "name": "(diisopropylamido)dihydridoindium", "formula": "C6H16InN", "spin": "singlet", "starts_relaxed": {"by the learned potential": 32, "by DFT, until clearly higher": 3}, "in_PBE0-D3(BJ)": {"bonds_to_the_centre": [{"ligand": "H", "count": 2, "distances_Å": {"In–H": 1.713}, "bond_order": 0.93, "relaxed_force_constant_N_per_m": 195, "ligand's_intrinsic_charge_e": -0.17}, {"ligand": "NiPr2", "count": 1, "distances_Å": {"In–N": 2.024}, "bond_order": 1.01, "relaxed_force_constant_N_per_m": 285, "ligand's_intrinsic_charge_e": -0.29}], "angles_degrees": {"H–In–H": [129], "H–In–N": [112, 119]}, "centre's_charge_e": {"intrinsic": 0.63, "Bader": 1.22}, "dipole_moment_D": 0.56, "highest_filled_level_eV": -5.9, "orbital_gap_eV": 4.72, "zero_point_energy_kJ_per_mol": 541.6, "entropy_at_298_K_J_per_mol_K": 446, "strongest_harmonic_infrared_bands_[cm⁻¹,km/mol]": [[569, 158], [1224, 122], [1830, 146], [1839, 178], [3122, 128]], "atoms_Å": "In 0.000 0.000 0.000; H 1.298 0.634 -0.920; H -0.598 0.498 1.531; C -0.914 -1.219 -3.177; C -0.751 -2.195 -2.018; C 0.639 -2.822 -2.035; N -1.046 -1.568 -0.738; C -2.153 -2.130 0.024; C -3.495 -1.984 -0.690; C -1.911 -3.579 0.439; H -1.920 -0.796 -3.185; H -0.735 -1.708 -4.138; H -0.199 -0.396 -3.086; H -1.473 -3.004 -2.171; H 0.744 -3.544 -1.224; H 0.835 -3.331 -2.982; H 1.405 -2.052 -1.907; H -2.220 -1.543 0.946; H -3.690 -0.936 -0.926; H -3.517 -2.551 -1.624; H -4.309 -2.354 -0.063; H -2.728 -3.943 1.066; H -0.979 -3.665 1.000; H -1.845 -4.240 -0.429"}}, {"species": "InH2(NHiPr)", "name": "dihydrido(isopropylamido)indium", "formula": "C3H10InN", "spin": "singlet", "starts_relaxed": {"by the learned potential": 32, "by DFT, until clearly higher": 3}, "in_PBE0-D3(BJ)": {"bonds_to_the_centre": [{"ligand": "H", "count": 2, "distances_Å": {"In–H": 1.712}, "bond_order": 0.93, "relaxed_force_constant_N_per_m": 196, "ligand's_intrinsic_charge_e": -0.17}, {"ligand": "NHiPr", "count": 1, "distances_Å": {"In–N": 2.012}, "bond_order": 1.03, "relaxed_force_constant_N_per_m": 301, "ligand's_intrinsic_charge_e": -0.33}], "angles_degrees": {"H–In–H": [131], "H–In–N": [113, 116]}, "centre's_charge_e": {"intrinsic": 0.69, "Bader": 1.23}, "dipole_moment_D": 0.32, "highest_filled_level_eV": -6.38, "orbital_gap_eV": 5.22, "zero_point_energy_kJ_per_mol": 319.6, "entropy_at_298_K_J_per_mol_K": 373, "strongest_harmonic_infrared_bands_[cm⁻¹,km/mol]": [[463, 126], [552, 173], [1197, 95], [1844, 322], [3112, 65]], "atoms_Å": "In 0.000 0.000 0.000; H -0.060 -1.299 -1.114; H -1.138 0.533 1.166; C 3.276 2.033 1.583; C 2.009 2.259 0.767; C 2.132 3.521 -0.080; N 1.683 1.102 -0.039; H 3.501 2.893 2.218; H 3.174 1.150 2.215; H 4.131 1.875 0.919; H 1.179 2.406 1.469; H 2.344 4.398 0.537; H 1.211 3.701 -0.636; H 2.946 3.414 -0.803; H 2.414 0.879 -0.700"}}, {"species": "propene", "name": "propene", "formula": "C3H6", "smiles": "C=CC", "spin": "singlet"}], "run_times": ["search over shapes, conformers and spins, with the learned potential OrbMol-v2, 3 runs (9 to 24 atoms): 18 to 192 s each on 4 vCPUs (AMD EPYC).", "PBE0-D3(BJ) relaxations and vibrations, in the DFT code, 2 runs (15 to 24 atoms): 131 to 323 s each on 8 vCPUs (AMD EPYC).", "single points in four functionals, with PBE0's charges and bond orders, in the DFT code, 3 runs (15 to 24 atoms): 65 to 376 s each on 8 vCPUs (AMD EPYC, Intel Xeon).", "PBE0-D3(BJ) relaxations and vibrations, in the DFT code (9 atoms): 12 s on 4 vCPUs (AMD EPYC).", "single points in four functionals, with PBE0's charges and bond orders, in the DFT code (9 atoms): 27 s on 4 vCPUs (AMD EPYC).", "PBE0 single points without and with spin–orbit coupling, in the DFT code, 2 runs (24 atoms): 20 to 34 s each on 8 vCPUs (AMD EPYC).", "CCSD(T) in a triple-zeta basis, and MP2 in a quadruple-zeta one, in the DFT code, 2 runs (24 atoms): 416 to 823 s each on 32 vCPUs (AMD EPYC, Intel Xeon).", "PBE0 single points without and with spin–orbit coupling, in the DFT code, 2 runs (9 to 15 atoms): 4 to 9 s each on 4 vCPUs (AMD EPYC).", "CCSD(T) in a triple-zeta basis, and MP2 in a quadruple-zeta one, in the DFT code (15 atoms): 56 s on 16 vCPUs (AMD EPYC).", "CCSD(T) in a triple-zeta basis, and MP2 in a quadruple-zeta one, in the DFT code (9 atoms): 7 s on 8 vCPUs (AMD EPYC).", "search for the saddle point, with the learned potential OrbMol-v2 (24 atoms): 533 s on 4 vCPUs (AMD EPYC).", "PBE0-D3(BJ) saddle search and vibrations, in the DFT code (24 atoms): 225 s on 8 vCPUs (AMD EPYC)."]}